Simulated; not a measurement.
{"formula": "EuCd11", "space_group": "I4_1/amd", "property": "magnetic ground state among collinear orders", "method": {"name": "r²SCAN", "program": "dft", "known_error": "On compounds whose moments are Eu's in our tests, it told rightly whether a magnet has a net moment or is an antiferromagnet in 40 of 65, gave a net moment to 25 of the 51 antiferromagnets, and gave moments to all 6 that have no magnetic order. Its competing phases and elements may have used any of our builds. Put on one zero, their energies agreed within 0.13 meV per atom in nine of ten, but about one magnetic run in fifty ended in another state."}, "notes": ["The moments are spins alone, and a site's is that within a sphere whose radius is about 0.4 of its atom's shortest bond.", "The polarisation is averaged over about 0.1 eV.", "Eu's filled 4f levels lie too high, and can add states of one spin at the Fermi level, so the polarisation may be far too large.", "r²SCAN puts Eu's filled 4f levels too high, which narrows the gap of a compound of divalent Eu or closes it, and its volume can be 5% too small.", "r²SCAN can choose the wrong magnetic order in a metal."], "caution": "Some of these results are doubtful; see the notes after them.", "structure": {"origin_choice": 2, "cell": {"a": 11.944, "c": 7.671}, "sites": [["Eu", "4a", 0, 0.75, 0.125], ["Cd", "4b", 0, 0.25, 0.375], ["Cd", "8d", 0, 0, 0.5], ["Cd", "32i", 0.1205, 0.047, 0.1734]], "relaxed_in": "r²SCAN", "starting_structure": "a calculated one from the Materials Project"}, "values": {"magnetic_order": "ferromagnetic", "kind_of_order_is_decided_in_this_method": false, "net_moment_μB_per_formula_unit": 7.07, "magnetisation_T": 0.3, "site_moments_μB": {"Eu": 6.97}, "spin_polarisation_at_fermi_level_percent": 8, "list_of_orders": [{"order": "spins opposed in all of the Eu–Eu pairs at 6.26 Å", "energy_meV_per_magnetic_atom": -1.2}, {"order": "spins opposed in 1/4 of the Eu–Eu pairs at 6.26 Å", "energy_meV_per_magnetic_atom": -0.1}, {"order": "parallel spins", "energy_meV_per_magnetic_atom": 0}, {"order": "spins opposed in 3/4 of the Eu–Eu pairs at 6.26 Å", "energy_meV_per_magnetic_atom": 0.7}]}, "ground_state": {"method": "r²SCAN", "program": "dft", "energy_above_hull_meV_per_atom": 12}, "notes_on_the_results": {"notes": ["By their coarse meshes of k-points, the list's energies can be several meV off.", "The crystal lies 12 meV per atom above another structure of this formula, one built by analogy with a form of PrCd₁₁, in space group Pm-3m.", "The magnetic order is undecided, since the lowest states are too close to rank with confidence. One of them has opposed spins and no net moment, and the values are for another.", "No state is clearly lower than this one, of those found from five collinear starts. The list's distances and energies, per Eu, are from rougher runs with fewer k-points, on the structure relaxed from parallel spins. With the two compared states relaxed and with the full k-points, the best other state lies 0.1 meV per Eu lower. That is so slight that parallel spins are shown by convention. The list leaves out further states, from +1.0 up."]}}